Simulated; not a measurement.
{"formula": "CuZnGaSe3", "space_group": "Cm", "property": "point defect", "of": {"defect": "Cu on Zn's site"}, "method": {"name": "DD-RSH-CAM supercell at one k-point, with the atoms held where r²SCAN left them after a search in PBEsol, and corrected for its size", "program": "VASP 6.6.1, with our DFT code for the band gap and the permittivities, our DFT code for the step to the valence-band top, and pydefect 0.10.1 for the correction", "known_error": "This sort of defect wasn't checked systematically, but donors' levels deeper than 0.1 eV were 0.4 eV from measured ones on average, and anion vacancies' 0.2 eV. Any check of this hybrid's levels against measurement, here or in the notes, used r²SCAN's step from the supercell's highest filled level to the valence-band top. None was repeated with the hybrid's own step, which is used here. That step is calculated in our DFT code, and is taken to be the same in VASP."}, "notes": ["Those differ slightly, which adds to the error of any difference between the runs, and can by itself fail a check.", "Charges from +1 to −3 were calculated, in a supercell of 48 atoms whose images lie 9.7 Å apart. There, at one mean-value k-point, away from Γ, VASP relaxed 17 defect structures with PBEsol, and then, with r²SCAN, the best at each charge that the defect held. A relaxation stops, often at its first step in the second functional, once it is predicted to gain under 4 meV more in the first or 8 meV in the second, and that gain is counted. One that runs out of steps may have up to 50 meV left. The size correction (after Kumagai and Oba) uses a static permittivity of 10.3 to 10.9 by axis, from our DFT code's perturbation theory with r²SCAN. That functional gives this crystal a direct gap of only 0.43 eV, so the permittivity is a rough one, from a coarse k-mesh that avoids the points of high symmetry.", "Where Cu has a partly filled d or f shell, its levels are less sure, since its structures and spins come from semilocal functionals, and a hybrid too can misplace such a shell.", "Only the nearest neighbours are listed, so longer bonds may be left out.", "The remaining notes are on the crystal's structure and ground state.", "r²SCAN puts Cu's and Ag's filled d levels too high, so such a compound's gap is typically 0.6 to 1.1 eV too narrow, and can close."], "structure": {"cell": {"a": 13.153, "b": 3.971, "c": 5.63, "beta": 115.33}, "sites": [["Cu", "2a", 0, 0, 0], ["Zn", "2a", 0.3358, 0, 0.3422], ["Ga", "2a", 0.6635, 0, 0.6838], ["Se", "2a", 0.1636, 0, 0.4212], ["Se", "2a", 0.4996, 0, 0.763], ["Se", "2a", 0.8347, 0, 0.0857]], "relaxed_in": "r²SCAN", "starting_structure": "a calculated one from the Materials Project"}, "values": {"host_band_gap_eV": 1.73, "stable_charges": [0, -1], "transition_levels": [{"charges": "0/-1", "above_valence_band_eV": 0.63, "below_conduction_band_eV": 1.1}]}, "ground_state": {"method": "r²SCAN", "program": "our DFT code", "energy_above_hull_meV_per_atom": 15, "magnetic_order": "none"}, "notes_on_the_results": {"notes": ["VASP then ran DD-RSH-CAM on two of the defect's structures and on the perfect cell, with the atoms held. Those are the states that were stable in r²SCAN or might become so, with any other spin that lay lowest in PBEsol but that neither of the two could hold, and the hybrid hasn't tested any other charge. The valence-band top is the perfect cell's highest level, moved by DD-RSH-CAM's own step from its k-point to the true top, and the gap of 1.7 eV is DD-RSH-CAM's by our DFT code. The step from the perfect cell's highest filled level to the valence-band top is 0.53 eV, by two DD-RSH-CAM runs in our DFT code on r²SCAN's structures: the perfect supercell at its one k-point, and the crystal's own cell on a k-mesh. Having only one k-point shifts that level, usually downwards through the exact exchange, and counting the step from it cancels that error. DD-RSH-CAM's share of exact exchange falls from 100% at short range to 12% at long range, which is the inverse of the crystal's electronic permittivity, and is half way between at 0.4 Å. In our tests DD-RSH-CAM gives Cu₂O its measured gap, but makes those of CuCl, CuBr and CuI 0.5 to 0.8 eV too wide.", "As the Fermi level rises through the gap, the defect's charge goes from 0 to −1. (0/−1) lies 0.63 eV above the valence-band top and 1.10 eV below the conduction-band bottom. No positive state was found to be stable in the gap.", "Counting from the valence-band top, the study from r²SCAN's energies, in HSE06's gap of 1.2 eV, has (0/−1) at 0.40 eV. That puts (0/−1) 0.80 eV below HSE06's conduction-band bottom.", "At a charge of −1, it has 4 Se at 2.38 to 2.40 Å, where Zn had 4 Se at 2.43 to 2.49 Å. At a charge of 0, with one unpaired electron and 89% of the atoms' spin on one Cu, it has 4 Se at 2.37 to 2.41 Å, where Zn had 4 Se at 2.43 to 2.49 Å."]}, "run_times": {"this_property": ["Our DFT code, r²SCAN DFPT permittivity and Born charges with their ground state (6 atoms, 320 k-points, further k-points of its own for the field's response): 58 s on 16 vCPUs (AMD EPYC).", "Our DFT code, RPA@r²SCAN dielectric matrix at one q-point with its ground state (6 atoms, 6 k-points, 1,193 empty bands, 150 eV screening cutoff): 32 s on 16 vCPUs (AMD EPYC).", "Our DFT code, DD-RSH-CAM single point (6 atoms, 135 k-points): 93 s on 16 vCPUs (AMD EPYC).", "Our DFT code, DD-RSH-CAM's screened stand-in single point with band energies (6 atoms, 135 k-points, bands at 3 k-points): 2.2 min on 16 vCPUs (AMD EPYC).", "Our DFT code, r²SCAN single point (6 atoms, 64 k-points): 9 s on 4 vCPUs (AMD EPYC).", "Our DFT code, HSE06 single point with band energies (6 atoms, 135 k-points, bands at 3 k-points): 2.0 min on 16 vCPUs (AMD EPYC).", "Our DFT code, r²SCAN single point with band energies (6 atoms, 135 k-points, bands at 4 k-points): 13 s on 4 vCPUs (AMD EPYC).", "Our DFT code, r²SCAN DFPT permittivity and Born charges with their ground state (6 atoms, 72 k-points): 1.7 min on 16 vCPUs (AMD EPYC).", "Our DFT code, r²SCAN DFPT Γ-point phonons with their ground state (6 atoms, 72 k-points): 6.8 min on 16 vCPUs (AMD EPYC).", "pydefect, finite-size charge corrections, 19 runs: 2 to 3 s each on 4 vCPUs, summing to 41 s.", "Our DFT code, DD-RSH-CAM single point of the perfect supercell for the step to the valence-band top (48 atoms, 1 k-point): 17 s on 16 vCPUs (Intel Xeon).", "Our DFT code, DD-RSH-CAM single point with band edges for the step to the valence-band top (6 atoms, 175 k-points): 21 s on 16 vCPUs (Intel Xeon).", "Its runs, timed or not, include those on the perfect crystal, and the semilocal search for the defect's structures."]}}